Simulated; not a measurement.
{"formula": "PdAl2", "space_group": "Fm-3m", "property": "lattice thermal conductivity", "of": {"temperature_K": 300}, "method": {"name": "the phonons' Boltzmann equation with three-phonon, four-phonon and isotope scattering but none by electrons, and wave-like tunnelling between branches, on forces from r²SCAN", "program": "The DFT code, phono3py 4.13 and FourPhonon 1.3, with our own scripts for the force constants", "known_error": "In our test on six metals, against the lattice's part in published calculations that have the electrons' scattering, three came within 15% and three were about 2 to 4 times too high, and four carbides and nitrides that we checked for their high values were 4 to 9 times too high."}, "notes": ["The conductivity is a mean over directions, for the perfect lattice as it is at 0 K, whether or not that survives to this temperature.", "The force constants were fitted to the forces in 70 randomly displaced supercells, without the long-range forces of Born charges, which need a gap.", "In r²SCAN the crystal has no gap, or one of under 0.1 eV. Heat that electrons carry, which is most of a good metal's, is left out, and so is their scattering of phonons. In our test, InAs, InSb and black phosphorus, whose calculated gaps are under 0.1 eV, came within 13% of their measured conductivities. Cu, TiC and θ-TaN came within 15% of the lattice's part in published calculations that have that scattering, but W was 4 times as high. Al was about 2 to 3.5 times as high as published even without it.", "The strongest bonds set the cubic forces' share, which says little of a loosely held atom.", "The carriers' medians are weighted by the heat that each mode carries, and that of the free path needn't be the product of the other two. These medians follow whichever modes still carry the heat, so more scattering can raise them.", "Branches are counted from the lowest at each wavevector.", "The phonons' mesh has 4,913 wavevectors, and a listed mode's share of the heat is that of all its equivalent wavevectors together. The modes nearest Γ also stand for the longer waves that the mesh misses, so their shares, and those of the lowest frequencies, depend on the mesh.", "Tunnelling between branches is in the conductivity, and is left out of the shares of the heat and of the medians. Tunnelling isn't calculated again for any figure in grains, with one isotope or without four-phonon scattering.", "The grains' walls are taken to scatter every phonon.", "The heat capacity and the diffusivity too are the vibrations' alone.", "The supercells' electrons are smeared by 0.2 eV, which weakens any anomaly that comes from the Fermi surface.", "Wavevectors q are in the reciprocal axes of the conventional cell."], "values": {"conductivity_W_per_m_K": 12, "isotopically_pure_conductivity_W_per_m_K": 12, "conductivity_in_100_nm_grains_W_per_m_K": 7.3, "lattice_thermal_diffusivity_mm2_per_s": 5.4, "isochoric_heat_capacity_MJ_per_m3_K": 2.21, "heat_carriers": {"median_free_path_nm": 40, "median_speed_km_per_s": 2.6, "median_lifetime_ps": 14, "percent_of_heat_capacity_that_carries_half_the_heat": 1.5}, "frequency_below_which_heat_is_carried_cm-1": {"50%": 73, "90%": 252}, "percent_of_heat_by_frequency_cm-1": {"0 to 50": 31, "50 to 100": 40, "100 to 150": 13, "150 to 200": 0, "200 to 250": 6, "250 to 300": 10, "over 300": 1}, "percent_of_heat_by_branch": {"1": 20, "2": 24, "3": 41, "4": 2, "5": 2, "6": 3, "7 to 9": 9}, "modes_that_carry_the_most_heat": [{"branch": 3, "at": "q = (1/17, 1/17, 1/17)", "equivalent_wavevectors": 8, "frequency_cm-1": 34, "speed_km_per_s": 5.7, "lifetime_ps": 140, "percent_of_heat": 9.3}, {"branch": 3, "at": "q = (2/17, 0, 0)", "equivalent_wavevectors": 6, "frequency_cm-1": 38, "speed_km_per_s": 5.5, "lifetime_ps": 150, "percent_of_heat": 6.7}, {"branch": 3, "at": "q = (3/17, 1/17, 1/17)", "equivalent_wavevectors": 24, "frequency_cm-1": 62, "speed_km_per_s": 5.2, "lifetime_ps": 31, "percent_of_heat": 3.6}, {"branch": 3, "at": "q = (2/17, 2/17, 0)", "equivalent_wavevectors": 12, "frequency_cm-1": 54, "speed_km_per_s": 5.4, "lifetime_ps": 44, "percent_of_heat": 3.1}, {"branch": 3, "at": "q = (4/17, 2/17, 0)", "equivalent_wavevectors": 24, "frequency_cm-1": 81, "speed_km_per_s": 4.7, "lifetime_ps": 24, "percent_of_heat": 2.1}, {"branch": 3, "at": "q = (3/17, 3/17, 1/17)", "equivalent_wavevectors": 24, "frequency_cm-1": 80, "speed_km_per_s": 4.8, "lifetime_ps": 21, "percent_of_heat": 1.9}, {"branch": 3, "at": "q = (5/17, 1/17, 1/17)", "equivalent_wavevectors": 24, "frequency_cm-1": 91, "speed_km_per_s": 4.3, "lifetime_ps": 24, "percent_of_heat": 1.7}, {"branch": 3, "at": "q = (5/17, 3/17, 1/17)", "equivalent_wavevectors": 48, "frequency_cm-1": 102, "speed_km_per_s": 4.0, "lifetime_ps": 13, "percent_of_heat": 1.5}], "heat_capacity_weighted_anharmonic_linewidth_percent_of_frequency": 1.3, "cubic_forces_at_classical_thermal_displacements_percent_of_harmonic": 21, "four_phonon_percent_of_heat_carrying_phonons_scattering": 11, "tunnelling_percent_of_conductivity": 2}, "structure": {"cell": {"a": 5.902}, "sites": [["Pd", "4a", 0, 0, 0], ["Al", "8c", 0.25, 0.25, 0.25]], "relaxed_in": "r²SCAN", "starting_structure": "a calculated one from the Materials Project"}, "ground_state": {"method": "r²SCAN", "program": "dft", "energy_above_hull_meV_per_atom": 39, "magnetic_order": "none"}, "notes_on_the_results": {"notes": ["The conductivity would be 14% higher without four-phonon scattering, and 2% lower in the relaxation-time approximation.", "Our own correction for the longest sound waves, which phono3py's mesh samples poorly, gives 9% of the conductivity.", "A separate calculation of its harmonic spectrum, by frozen waves, found no imaginary mode at its own wavevectors."]}, "run_times": {"this_property": ["Drawing of randomly displaced supercells: 1 s on 4 vCPUs (Intel Xeon).", "r²SCAN single point, 74 runs: from 7 s (18 atoms, 60 k-points) to 33 s (30 atoms, 90 k-points) on 16 vCPUs, summing to 17 min.", "phono3py and FourPhonon, phonon Boltzmann transport with three-phonon scattering and randomly sampled four-phonon processes, after a fit of force constants to given forces (3 atoms, 4,913 three-phonon q-points): 80 s on 16 vCPUs (AMD EPYC).", "Together these used 5.0 vCPU-hours."]}}